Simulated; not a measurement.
{"formula": "VO2", "space_group": "P4_2/mnm", "property": "effective masses", "method": {"name": "r²SCAN+U without spin–orbit coupling or phonons, as the bare bands' conductivity masses, averaged over each edge's carriers at 300 K", "program": "The DFT code and BoltzTraP2 26.3.1", "known_error": "We have no test on magnets, whose masses depend strongly on the functional and the U."}, "notes": ["A carrier's mass is the harmonic mean over directions.", "The distance to the next band is the least at one k-point, among the states within 0.1 eV of the edge.", "A density-of-states mass is that of one band with both spins which would hold as many carriers.", "The moments are held in their order, which a real crystal may have lost at 300 K. Another order, even of nearly the same energy, can halve or double a heavy mass.", "These masses can depend strongly on the U, and with the same U two codes differed by a quarter in one of our tests. Real carriers in such a crystal may hop as small polarons, which are left out.", "Coordinates of k are in the reciprocal axes of the conventional cell.", "The remaining notes are on the crystal's structure and ground state.", "A measured crystal that otherwise matches it is reported with a distortion to a lower symmetry, which the calculated one lacks.", "r²SCAN+U can choose the wrong magnetic order, or give one to a crystal that really has none.", "A U can give moments to a compound with one d electron that really has none, as it does the metal SrVO₃, and VO₂, whose ions really pair."], "caution": "Some of these results are doubtful; see the notes after them.", "structure": {"cell": {"a": 4.44, "c": 2.991}, "sites": [["V", "2a", 0, 0, 0], ["O", "4f", 0.2982, 0.2982, 0]], "relaxed_in": "r²SCAN+U (U = 1 eV on V)", "starting_structure": "a calculated one from the Materials Project"}, "values": {"electron_mass_mₑ": 0.91, "electron_masses_by_direction_mₑ": {"in the ab plane": 0.79, "along c": 1.3}, "electron_density_of_states_mass_mₑ": 1.9, "effective_density_of_conduction_states_at_300_K_per_cm3": 6.4e+19, "conduction_bottom_at": "R", "distance_to_the_next_conduction_band_of_its_spin_eV": 0.0, "distance_to_the_conduction_bottom_of_the_other_spin_eV": 0.93, "hole_mass_mₑ": 2.1, "hole_masses_by_direction_mₑ": {"in the ab plane": 2.9, "along c": 1.3}, "hole_density_of_states_mass_mₑ": 6.1, "effective_density_of_valence_states_at_300_K_per_cm3": 3.8e+20, "valence_top_at": "near k = (0.21, 0.21, 0.26)", "distance_to_the_next_valence_band_of_its_spin_eV": 0.0, "distance_to_the_valence_top_of_the_other_spin_eV": 0.72}, "ground_state": {"method": "r²SCAN+U", "program": "dft", "energy_above_hull_meV_per_atom": 0, "magnetic_order": "ferromagnetic"}, "notes_on_the_results": {"notes": ["Two bands of one spin meet at the conduction bottom.", "The gap of these bands, 0.46 eV, is well under HSE06's, 1.87, but HSE06 can overstate the gaps of such compounds, so either may be the nearer.", "The real crystal may be a metal, without these band edges."]}, "run_times": {"this_property": ["r²SCAN+U single point with band energies, 3 runs (6 atoms, 1,024 k-points, spin-polarised): from 27 s (bands at 100 k-points) to 34 s (bands at 1 k-point) on 4 vCPUs (Intel Xeon), summing to 92 s.", "r²SCAN+U single point with band energies, 4 runs (6 atoms, 1,024 k-points, spin-polarised): from 5 s (bands at 281 k-points) to 13 s (bands at 320 k-points) on 16 vCPUs (AMD EPYC), summing to 41 s.", "BoltzTraP2, band interpolation and Boltzmann transport (6 atoms, 5 bands, 684 irreducible k-points): 62 s on 4 vCPUs (AMD EPYC).", "Together these used 21 vCPU-minutes."]}}